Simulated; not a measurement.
{"material": "amorphous BaO on SiGe₃", "family": "amorphous insulators on silicon, germanium and other cubic channels", "design": {"channel": "SiGe3", "host": "Ba", "guest": null, "share": 0.2, "nitrogen": 0}, "what": "one periodic stack of amorphous BaO and SiGe₃(001), with two interfaces", "formula": "Ba53Ge64O69Si24", "method": "A stack is periodic, with two abrupt interfaces on SiGe₃(001), and has no native oxide, interlayer, hydrogen or fixed charge. The insulator has just enough extra anions to take the electrons of the faces' cut bonds. The channel is an unstrained, ordered cell of eight atoms, and not a random alloy. The insulator was melted and quenched between the faces by the learned potential PET-MAD, with every mass set to 25 u, under restraints that keep the channel whole, its back bonds free of anions, the anions apart and the film unpolarised. Then r²SCAN relaxed it for up to about eight steps at one k-point, with the channel's inner planes held, and lined up the two sides by the potentials at their atoms. The insulator's edges are medians over 6 cells of the glass alone, which PET-MAD quenched and r²SCAN relaxed. They are from PBE0 with 1/ε∞ of exact exchange, in one snapshot of PET-MAD's zero-point and 300 K vibrations. The channel's edges are HSE06's at r²SCAN's lattice, with the valence edge raised as spin–orbit coupling raises r²SCAN's. The code is our DFT code, but for the channel's lattice and spin–orbit shift and the glass's ε∞, which are VASP's.", "check_against_measurements": {"summary": "This method failed its check, against internal photoemission from one group on 12 channels and photoemission from seven groups on silicon. Between channels, a change in the insulator's conduction edge over the channel's valence edge was 0.68 eV off (root mean square), where 0.5 was allowed and predicting no change gives 0.70. A change of insulator was 0.69 eV off for electrons, against 0.64, and 0.87 for holes, against 0.92. Without silica, both were about twice as far off as predicting no change. Against internal photoemission, the conduction edges of insulators other than silica lay 0.5 eV too low on silicon, on average, and 0.5 eV too high on germanium. Barriers for holes were 0.7 eV too high on average, and Al₂O₃'s and HfO₂'s on silicon 0.9 to 2.3 eV too high. Nine of the alloy channels weren't compared, SiGe among them. The channel's gap, which the barrier for electrons subtracts, is unchecked, as are the density, the permittivity and the bonds.", "properties": {}}, "caveats": ["The potential feels no long-range field, and it sets where the ions near the interface end up, and so the interface's dipole. Melting eight pairs again in r²SCAN moved their mean barriers by up to 0.7 eV, and the standard errors leave that out.", "A stack has a gap if r²SCAN gives it over 0.3 eV at its one k-point. The others are averaged in, and the mean is unsound if they are the majority.", "By our own rule, a cell is partly crystallised if its cations' strongest Bragg peak is over half a perfect crystal's. Glassy ones have 0.15 to 0.4 of it, and some lie between.", "The hybrid's gaps of these glasses can miss those of real films by about 2 eV either way. Silica's is 9.9 eV against a measured 8.9 (Afanas'ev and Stesmans, 2000)."], "this_stack": {"electron_barrier_ev": 1.398, "hole_barrier_ev": 1.481, "r2scan_gap_at_one_k_point_ev": 1.228}, "mean_of_all_stacks": {"electron_barrier_ev": 1.298, "hole_barrier_ev": 1.581, "percent_with_a_gap": 100.0}, "partly_crystallised": false, "strongest_bragg_peak_of_the_cations": 0.284, "mean_atom_of_the_channel_faces": {"bonds_to_insulator_anions": 2.0, "bonds_to_insulator_cations": 0.0, "bonds_along_the_face": 0.0, "share_with_under_four_bonds": 0.0}, "largest_force_left_ev_angstrom": 0.165, "quench_ps": 13.8, "structure_from_learned_potential": {"lattice_angstrom": [[11.229, 0.0, 0.0], [0.0, 11.229, 0.0], [0.0, 0.0, 39.097]], "sites_fractional": [["Ge", 0.9848, 0.9912, 0.3591], ["Ge", 0.2588, 0.2801, 0.3617], ["Ge", 0.0137, 0.5089, 0.3545], ["Ge", 0.2166, 0.7419, 0.3607], ["Ge", 0.5131, 0.008, 0.3534], ["Ge", 0.7245, 0.2368, 0.3602], ["Ge", 0.4861, 0.4812, 0.3549], ["Ge", 0.7632, 0.7842, 0.3627], ["Ge", 0.3619, 0.1269, 0.3246], ["Ge", 0.3678, 0.6319, 0.3245], ["Ge", 0.87, 0.1289, 0.3241], ["Ge", 0.8632, 0.6289, 0.3252], ["Si", 0.1318, 0.3796, 0.3203], ["Si", 0.1181, 0.879, 0.3225], ["Si", 0.6246, 0.3724, 0.3209], ["Si", 0.6341, 0.8787, 0.3203], ["Si", 0.2456, 0.9986, 0.2882], ["Si", 0.2532, 0.5038, 0.2869], ["Si", 0.7534, 0.0033, 0.2867], ["Si", 0.7478, 0.5, 0.2881], ["Ge", 0.0013, 0.2513, 0.2882], ["Ge", 0.9963, 0.7489, 0.2881], ["Ge", 0.496, 0.2469, 0.2876], ["Ge", 0.5019, 0.7512, 0.2883], ["Ge", 0.1264, 0.1236, 0.2513], ["Ge", 0.3736, 0.3764, 0.2513], ["Ge", 0.1264, 0.6236, 0.2513], ["Ge", 0.3736, 0.8764, 0.2513], ["Ge", 0.6264, 0.1236, 0.2513], ["Ge", 0.8736, 0.3764, 0.2513], ["Ge", 0.6264, 0.6236, 0.2513], ["Ge", 0.8736, 0.8764, 0.2513], ["Ge", 0.0014, 0.9986, 0.2146], ["Ge", 0.2486, 0.2514, 0.2146], ["Ge", 0.0014, 0.4986, 0.2146], ["Ge", 0.2486, 0.7514, 0.2146], ["Ge", 0.5014, 0.9986, 0.2146], ["Ge", 0.7486, 0.2514, 0.2146], ["Ge", 0.5014, 0.4986, 0.2146], ["Ge", 0.7486, 0.7514, 0.2146], ["Ge", 0.3736, 0.1236, 0.1787], ["Ge", 0.3736, 0.6236, 0.1787], ["Ge", 0.8736, 0.1236, 0.1787], ["Ge", 0.8736, 0.6236, 0.1787], ["Si", 0.1264, 0.3764, 0.1787], ["Si", 0.1264, 0.8764, 0.1787], ["Si", 0.6264, 0.3764, 0.1787], ["Si", 0.6264, 0.8764, 0.1787], ["Si", 0.2486, 0.9986, 0.1436], ["Si", 0.2486, 0.4986, 0.1436], ["Si", 0.7486, 0.9986, 0.1436], ["Si", 0.7486, 0.4986, 0.1436], ["Ge", 0.0014, 0.2514, 0.1436], ["Ge", 0.0014, 0.7514, 0.1436], ["Ge", 0.5014, 0.2514, 0.1436], ["Ge", 0.5014, 0.7514, 0.1436], ["Ge", 0.1264, 0.1236, 0.1077], ["Ge", 0.3736, 0.3764, 0.1077], ["Ge", 0.1264, 0.6236, 0.1077], ["Ge", 0.3736, 0.8764, 0.1077], ["Ge", 0.6264, 0.1236, 0.1077], ["Ge", 0.8736, 0.3764, 0.1077], ["Ge", 0.6264, 0.6236, 0.1077], ["Ge", 0.8736, 0.8764, 0.1077], ["Ge", 0.0017, 0.9997, 0.0691], ["Ge", 0.2508, 0.25, 0.0694], ["Ge", 0.0058, 0.4966, 0.0712], ["Ge", 0.2503, 0.751, 0.0705], ["Ge", 0.5017, 0.9992, 0.071], ["Ge", 0.7516, 0.2508, 0.0709], ["Ge", 0.5037, 0.4971, 0.07], ["Ge", 0.749, 0.7534, 0.0702], ["Ge", 0.378, 0.1222, 0.0337], ["Ge", 0.3774, 0.623, 0.0346], ["Ge", 0.8737, 0.127, 0.0332], ["Ge", 0.8806, 0.6258, 0.0368], ["Si", 0.1317, 0.3786, 0.0335], ["Si", 0.1316, 0.8788, 0.0336], ["Si", 0.6349, 0.3781, 0.0344], ["Si", 0.6302, 0.884, 0.0346], ["Si", 0.2753, 0.9788, 0.9989], ["Si", 0.2381, 0.5195, 0.9994], ["Si", 0.7325, 0.0218, 0.9986], ["Si", 0.7776, 0.4899, 0.0022], ["Ge", 0.985, 0.2744, 0.9977], ["Ge", 0.0206, 0.7328, 0.9994], ["Ge", 0.5294, 0.2306, 0.9994], ["Ge", 0.491, 0.7686, 0.0002], ["O", 0.2319, 0.0344, 0.963], ["Ba", 0.7196, 0.2428, 0.5138], ["Ba", 0.7772, 0.0013, 0.6399], ["Ba", 0.9894, 0.3262, 0.6816], ["O", 0.7995, 0.9618, 0.9671], ["O", 0.0239, 0.5234, 0.7244], ["O", 0.7256, 0.6548, 0.722], ["O", 0.1241, 0.4572, 0.8869], ["Ba", 0.4594, 0.0975, 0.5995], ["Ba", 0.4203, 0.9077, 0.92], ["O", 0.3753, 0.3844, 0.3743], ["O", 0.9063, 0.4541, 0.8104], ["O", 0.5011, 0.2727, 0.6349], ["O", 0.2537, 0.7816, 0.4025], ["Ba", 0.9885, 0.2449, 0.4329], ["Ba", 0.0602, 0.3363, 0.7743], ["O", 0.0242, 0.2394, 0.955], ["O", 0.4769, 0.9365, 0.3915], ["Ba", 0.2836, 0.3574, 0.8482], ["O", 0.709, 0.748, 0.4033], ["Ba", 0.0601, 0.6044, 0.8371], ["O", 0.1971, 0.2206, 0.5511], ["Ba", 0.3591, 0.2103, 0.6856], ["O", 0.0656, 0.5215, 0.628], ["O", 0.5297, 0.7329, 0.9576], ["O", 0.8766, 0.8875, 0.377], ["Ba", 0.1963, 0.5068, 0.4266], ["O", 0.3538, 0.426, 0.6997], ["O", 0.3728, 0.8756, 0.9886], ["O", 0.9784, 0.4403, 0.3933], ["O", 0.9801, 0.7621, 0.5055], ["O", 0.5482, 0.9256, 0.6331], ["O", 0.1715, 0.2451, 0.6527], ["Ba", 0.771, 0.5164, 0.4152], ["O", 0.2381, 0.6205, 0.5511], ["Ba", 0.4747, 0.7216, 0.4172], ["O", 0.2903, 0.9178, 0.5364], ["Ba", 0.0996, 0.0082, 0.6539], ["Ba", 0.5715, 0.5223, 0.6874], ["O", 0.8702, 0.6674, 0.877], ["Ba", 0.585, 0.9641, 0.8307], ["O", 0.5538, 0.5241, 0.3933], ["Ba", 0.6625, 0.0366, 0.4299], ["O", 0.8473, 0.3664, 0.5535], ["Ba", 0.5374, 0.5585, 0.5087], ["O", 0.6176, 0.7294, 0.8157], ["Ba", 0.2627, 0.2548, 0.9396], ["O", 0.478, 0.1202, 0.4523], ["Ba", 0.6546, 0.7133, 0.6127], ["O", 0.2464, 0.5213, 0.8047], ["O", 0.3795, 0.1571, 0.8866], ["O", 0.0116, 0.0179, 0.879], ["Ba", 0.2279, 0.0221, 0.8512], ["O", 0.3736, 0.9224, 0.809], ["O", 0.5991, 0.7269, 0.5501], ["Ba", 0.2536, 0.5619, 0.7379], ["Ba", 0.912, 0.6506, 0.6727], ["Ba", 0.0325, 0.3176, 0.5932], ["O", 0.7138, 0.4732, 0.4745], ["Ba", 0.2946, 0.4655, 0.6352], ["Ba", 0.6162, 0.1778, 0.9018], ["Ba", 0.8798, 0.8919, 0.8406], ["O", 0.135, 0.6186, 0.9902], ["O", 0.6926, 0.4168, 0.899], ["O", 0.9885, 0.762, 0.956], ["O", 0.2941, 0.4799, 0.9631], ["O", 0.6117, 0.1252, 0.369], ["Ba", 0.39, 0.7048, 0.826], ["Ba", 0.7456, 0.895, 0.5395], ["Ba", 0.2442, 0.4122, 0.5199], ["O", 0.1138, 0.6229, 0.371], ["O", 0.9236, 0.2003, 0.7447], ["Ba", 0.9582, 0.902, 0.4524], ["O", 0.4556, 0.6323, 0.6417], ["Ba", 0.8928, 0.4769, 0.9227], ["O", 0.8481, 0.8529, 0.595], ["Ba", 0.6011, 0.8024, 0.7525], ["O", 0.0425, 0.0474, 0.397], ["Ba", 0.177, 0.6441, 0.922], ["O", 0.8772, 0.2126, 0.6344], ["O", 0.2996, 0.7676, 0.8831], ["O", 0.0702, 0.4267, 0.4733], ["O", 0.9158, 0.898, 0.6827], ["O", 0.6352, 0.1185, 0.9836], ["O", 0.1475, 0.9992, 0.4719], ["Ba", 0.8884, 0.6283, 0.763], ["Ba", 0.3795, 0.8292, 0.6688], ["Ba", 0.907, 0.5304, 0.5088], ["O", 0.8746, 0.3907, 0.988], ["Ba", 0.7123, 0.3472, 0.6109], ["O", 0.0138, 0.8131, 0.7932], ["Ba", 0.0097, 0.0005, 0.9427], ["O", 0.6227, 0.9328, 0.8942], ["O", 0.3696, 0.5949, 0.4636], ["Ba", 0.7462, 0.7827, 0.9299], ["Ba", 0.1012, 0.033, 0.5334], ["O", 0.6051, 0.0913, 0.5503], ["O", 0.2102, 0.2591, 0.404], ["Ba", 0.7224, 0.5454, 0.8437], ["O", 0.7322, 0.9855, 0.7752], ["Ba", 0.952, 0.2301, 0.8635], ["Ba", 0.2395, 0.8963, 0.7578], ["Ba", 0.0605, 0.7113, 0.5898], ["Ba", 0.5364, 0.4987, 0.9431], ["O", 0.3831, 0.7481, 0.7352], ["Ba", 0.7397, 0.2042, 0.7811], ["O", 0.8254, 0.0672, 0.4764], ["O", 0.2462, 0.001, 0.7022], ["Ba", 0.2739, 0.0303, 0.4202], ["O", 0.7549, 0.2716, 0.4033], ["O", 0.1369, 0.2175, 0.8264], ["O", 0.7342, 0.5601, 0.9685], ["O", 0.4854, 0.2811, 0.9588], ["O", 0.4585, 0.3411, 0.5046], ["O", 0.7527, 0.1537, 0.843], ["Ba", 0.4063, 0.1107, 0.5126], ["Ba", 0.378, 0.7763, 0.5777], ["Ba", 0.9273, 0.9719, 0.7419], ["Ba", 0.2105, 0.7549, 0.4967], ["Ba", 0.4961, 0.3384, 0.4409], ["O", 0.2069, 0.8427, 0.6226], ["O", 0.7471, 0.5307, 0.6453]]}, "structure_after_r2scan": {"lattice_angstrom": [[11.229, 0.0, 0.0], [0.0, 11.229, 0.0], [0.0, 0.0, 39.097]], "sites_fractional": [["Ge", 0.9872, 0.9873, 0.3586], ["Ge", 0.2613, 0.2755, 0.3607], ["Ge", 0.0156, 0.5089, 0.3544], ["Ge", 0.2187, 0.7379, 0.3598], ["Ge", 0.5135, 0.0078, 0.3525], ["Ge", 0.7219, 0.2343, 0.359], ["Ge", 0.4871, 0.4791, 0.3552], ["Ge", 0.7635, 0.782, 0.3615], ["Ge", 0.3619, 0.1237, 0.324], ["Ge", 0.3698, 0.6292, 0.3245], ["Ge", 0.8715, 0.1271, 0.3243], ["Ge", 0.864, 0.6259, 0.325], ["Si", 0.1322, 0.3791, 0.3204], ["Si", 0.1196, 0.876, 0.3222], ["Si", 0.6236, 0.3722, 0.3205], ["Si", 0.6344, 0.8799, 0.3198], ["Si", 0.2449, 0.9971, 0.2875], ["Si", 0.2534, 0.5029, 0.2866], ["Si", 0.7545, 0.0034, 0.2861], ["Si", 0.7473, 0.4993, 0.2875], ["Ge", 0.0015, 0.2512, 0.2879], ["Ge", 0.9962, 0.7477, 0.2877], ["Ge", 0.4954, 0.2461, 0.2871], ["Ge", 0.5022, 0.751, 0.2879], ["Ge", 0.1264, 0.1236, 0.2513], ["Ge", 0.3736, 0.3764, 0.2513], ["Ge", 0.1264, 0.6236, 0.2513], ["Ge", 0.3736, 0.8764, 0.2513], ["Ge", 0.6264, 0.1236, 0.2513], ["Ge", 0.8736, 0.3764, 0.2513], ["Ge", 0.6264, 0.6236, 0.2513], ["Ge", 0.8736, 0.8764, 0.2513], ["Ge", 0.0014, 0.9986, 0.2146], ["Ge", 0.2486, 0.2514, 0.2146], ["Ge", 0.0014, 0.4986, 0.2146], ["Ge", 0.2486, 0.7514, 0.2146], ["Ge", 0.5014, 0.9986, 0.2146], ["Ge", 0.7486, 0.2514, 0.2146], ["Ge", 0.5014, 0.4986, 0.2146], ["Ge", 0.7486, 0.7514, 0.2146], ["Ge", 0.3736, 0.1236, 0.1787], ["Ge", 0.3736, 0.6236, 0.1787], ["Ge", 0.8736, 0.1236, 0.1787], ["Ge", 0.8736, 0.6236, 0.1787], ["Si", 0.1264, 0.3764, 0.1787], ["Si", 0.1264, 0.8764, 0.1787], ["Si", 0.6264, 0.3764, 0.1787], ["Si", 0.6264, 0.8764, 0.1787], ["Si", 0.2486, 0.9986, 0.1436], ["Si", 0.2486, 0.4986, 0.1436], ["Si", 0.7486, 0.9986, 0.1436], ["Si", 0.7486, 0.4986, 0.1436], ["Ge", 0.0014, 0.2514, 0.1436], ["Ge", 0.0014, 0.7514, 0.1436], ["Ge", 0.5014, 0.2514, 0.1436], ["Ge", 0.5014, 0.7514, 0.1436], ["Ge", 0.1264, 0.1236, 0.1077], ["Ge", 0.3736, 0.3764, 0.1077], ["Ge", 0.1264, 0.6236, 0.1077], ["Ge", 0.3736, 0.8764, 0.1077], ["Ge", 0.6264, 0.1236, 0.1077], ["Ge", 0.8736, 0.3764, 0.1077], ["Ge", 0.6264, 0.6236, 0.1077], ["Ge", 0.8736, 0.8764, 0.1077], ["Ge", 0.0001, 0.9998, 0.0703], ["Ge", 0.2498, 0.2501, 0.0703], ["Ge", 0.0034, 0.4979, 0.0715], ["Ge", 0.2496, 0.7498, 0.0713], ["Ge", 0.5009, 0.9984, 0.0715], ["Ge", 0.7503, 0.2505, 0.0713], ["Ge", 0.5027, 0.4962, 0.0706], ["Ge", 0.748, 0.753, 0.0709], ["Ge", 0.3724, 0.119, 0.0347], ["Ge", 0.3729, 0.6188, 0.0353], ["Ge", 0.8692, 0.1223, 0.034], ["Ge", 0.8742, 0.6236, 0.0366], ["Si", 0.128, 0.3764, 0.0345], ["Si", 0.1273, 0.8758, 0.0353], ["Si", 0.6304, 0.3753, 0.0347], ["Si", 0.6266, 0.8795, 0.035], ["Si", 0.2691, 0.9737, 0.0003], ["Si", 0.2316, 0.5169, 1.0], ["Si", 0.7263, 0.0185, 0.999], ["Si", 0.7729, 0.4844, 0.0019], ["Ge", 0.9809, 0.2699, 0.9998], ["Ge", 0.0173, 0.7316, 0.0007], ["Ge", 0.5217, 0.2274, 0.0005], ["Ge", 0.4847, 0.7642, 0.0014], ["O", 0.2208, 0.0252, 0.9646], ["Ba", 0.7388, 0.2177, 0.5111], ["Ba", 0.7951, 0.9581, 0.641], ["Ba", 0.0154, 0.32, 0.6719], ["O", 0.789, 0.9601, 0.9667], ["O", 0.0164, 0.4836, 0.7242], ["O", 0.7161, 0.6223, 0.7197], ["O", 0.1001, 0.4461, 0.8892], ["Ba", 0.4857, 0.0552, 0.6003], ["Ba", 0.4037, 0.896, 0.9205], ["O", 0.3781, 0.3784, 0.3735], ["O", 0.8816, 0.4225, 0.8127], ["O", 0.5274, 0.234, 0.6369], ["O", 0.2592, 0.7777, 0.4011], ["Ba", 0.9848, 0.236, 0.4321], ["Ba", 0.0356, 0.2993, 0.773], ["O", 0.0185, 0.2289, 0.9579], ["O", 0.4784, 0.9288, 0.3892], ["Ba", 0.2542, 0.336, 0.8509], ["O", 0.7099, 0.7456, 0.4022], ["Ba", 0.0318, 0.5774, 0.8366], ["O", 0.219, 0.1948, 0.5461], ["Ba", 0.3779, 0.1679, 0.6853], ["O", 0.0888, 0.4725, 0.6299], ["O", 0.5201, 0.7227, 0.9594], ["O", 0.8759, 0.8859, 0.3759], ["Ba", 0.206, 0.4934, 0.4248], ["O", 0.3681, 0.3845, 0.7009], ["O", 0.3689, 0.8731, 0.9904], ["O", 0.9816, 0.4384, 0.3928], ["O", 0.9678, 0.7552, 0.5059], ["O", 0.5674, 0.8776, 0.6312], ["O", 0.197, 0.2064, 0.6499], ["Ba", 0.7761, 0.5125, 0.4143], ["O", 0.241, 0.5933, 0.5503], ["Ba", 0.4748, 0.7168, 0.4176], ["O", 0.3137, 0.8922, 0.5366], ["Ba", 0.1139, 0.977, 0.6531], ["Ba", 0.5864, 0.4655, 0.6844], ["O", 0.8458, 0.6432, 0.8798], ["Ba", 0.5456, 0.9348, 0.8301], ["O", 0.555, 0.5192, 0.3936], ["Ba", 0.6789, 0.0143, 0.4265], ["O", 0.871, 0.3371, 0.5509], ["Ba", 0.5515, 0.5356, 0.5053], ["O", 0.5744, 0.6915, 0.8168], ["Ba", 0.2499, 0.2436, 0.941], ["O", 0.4977, 0.0942, 0.4521], ["Ba", 0.6684, 0.6643, 0.6123], ["O", 0.2211, 0.4934, 0.8062], ["O", 0.3547, 0.1315, 0.8896], ["O", 0.9741, 0.9981, 0.8783], ["Ba", 0.1959, 0.9984, 0.8521], ["O", 0.3311, 0.9018, 0.8073], ["O", 0.6244, 0.6861, 0.5494], ["Ba", 0.2487, 0.515, 0.738], ["Ba", 0.9096, 0.6272, 0.6743], ["Ba", 0.0546, 0.2753, 0.5874], ["O", 0.7306, 0.4509, 0.4729], ["Ba", 0.3192, 0.4151, 0.6331], ["Ba", 0.5918, 0.1581, 0.9004], ["Ba", 0.8396, 0.8581, 0.8452], ["O", 0.1302, 0.6177, 0.9914], ["O", 0.669, 0.3922, 0.8989], ["O", 0.9817, 0.7638, 0.9581], ["O", 0.2843, 0.4748, 0.9636], ["O", 0.6066, 0.1273, 0.3695], ["Ba", 0.3494, 0.6844, 0.825], ["Ba", 0.7781, 0.8478, 0.5421], ["Ba", 0.2582, 0.3913, 0.5163], ["O", 0.1128, 0.6238, 0.3712], ["O", 0.8905, 0.1468, 0.7623], ["Ba", 0.9699, 0.8888, 0.4506], ["O", 0.4714, 0.5849, 0.6407], ["Ba", 0.8786, 0.4473, 0.9205], ["O", 0.8658, 0.7953, 0.6004], ["Ba", 0.5721, 0.7534, 0.7531], ["O", 0.0488, 0.0383, 0.3963], ["Ba", 0.1531, 0.6353, 0.9221], ["O", 0.9051, 0.1647, 0.6297], ["O", 0.273, 0.7623, 0.884], ["O", 0.0819, 0.4181, 0.4716], ["O", 0.9325, 0.865, 0.6867], ["O", 0.6281, 0.1162, 0.9856], ["O", 0.1651, 0.9599, 0.4711], ["Ba", 0.8705, 0.5838, 0.7621], ["Ba", 0.3918, 0.7827, 0.6682], ["Ba", 0.9172, 0.5119, 0.5087], ["O", 0.8726, 0.3864, 0.9892], ["Ba", 0.7349, 0.299, 0.6083], ["O", 0.9579, 0.7702, 0.7961], ["Ba", 0.9975, 0.9962, 0.942], ["O", 0.6072, 0.9091, 0.8939], ["O", 0.3709, 0.5901, 0.4638], ["Ba", 0.7357, 0.7695, 0.9325], ["Ba", 0.1258, 0.0031, 0.5324], ["O", 0.6293, 0.0709, 0.5508], ["O", 0.2159, 0.2476, 0.4027], ["Ba", 0.6963, 0.5214, 0.8447], ["O", 0.6746, 0.9494, 0.7736], ["Ba", 0.9056, 0.2025, 0.8529], ["Ba", 0.2176, 0.8716, 0.752], ["Ba", 0.0778, 0.6662, 0.594], ["Ba", 0.5243, 0.4871, 0.9434], ["O", 0.3541, 0.7108, 0.7377], ["Ba", 0.686, 0.1684, 0.7781], ["O", 0.8492, 0.0744, 0.467], ["O", 0.2727, 0.9667, 0.6987], ["Ba", 0.2823, 0.0189, 0.4199], ["O", 0.7563, 0.2721, 0.4012], ["O", 0.1143, 0.1984, 0.8274], ["O", 0.7275, 0.5478, 0.9674], ["O", 0.472, 0.2729, 0.9601], ["O", 0.473, 0.3207, 0.5006], ["O", 0.6936, 0.1298, 0.84], ["Ba", 0.4305, 0.0906, 0.5131], ["Ba", 0.3935, 0.7419, 0.5764], ["Ba", 0.8845, 0.9259, 0.7477], ["Ba", 0.2162, 0.7321, 0.4968], ["Ba", 0.5158, 0.3108, 0.4378], ["O", 0.2276, 0.8039, 0.6229], ["O", 0.7709, 0.4807, 0.6452]]}, "definitions": "The barrier for holes is the channel's valence edge less the insulator's, and that for electrons is the insulator's conduction edge less the channel's. By our own rule, the glass's valence edge passes over one filled level for every 20 anions, which in oxides usually puts it 0.2 to 0.7 eV under the highest, and with nitrogen can put it further. Its conduction edge passes over up to as many empty levels that are spread over fewer than ten atoms.", "run_times": ["r²SCAN and HSE06 on the channel's crystal in our DFT code (8 atoms): 227 s on 16 vCPUs (AMD EPYC).", "melt, quench and vibrations of the glass with PET-MAD, 6 runs (88 atoms): 935 to 1,506 s each on 4 vCPUs (AMD EPYC).", "r²SCAN relaxation of the glass in our DFT code, 6 runs (88 atoms): 201 to 2,735 s each on 16 vCPUs (AMD EPYC, Intel Xeon).", "levels of the glass in our DFT code, once with HSE06 and twice with dielectric-dependent PBE0, 6 runs (88 atoms): 299 to 526 s each on 16 vCPUs (AMD EPYC, Intel Xeon).", "melt and quench of the insulator on the channel with PET-MAD, 10 runs (210 atoms): 761 to 1,339 s each on 16 vCPUs (AMD EPYC, Intel Xeon).", "r²SCAN relaxation of the stack in our DFT code, 10 runs (210 atoms): 324 to 861 s each on 16 vCPUs (AMD EPYC, Intel Xeon)."]}